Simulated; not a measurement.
{"formula": "Sc6ZrIn5", "space_group": "Immm", "property": "orbital make-up of the electronic states", "method": {"name": "r²SCAN, with Löwdin's projections of the states", "program": "our DFT code", "known_error": "In our tests on 61 crystals, our DFT code and VASP agreed within 0.05 eV on a centre and 1 point on a share nine times in ten, but another choice of orbitals often changes a share by 10 to 60% of itself, and typically moves a centre by 0.1 eV, or by 0.3 for an early metal's d and 0.7 for a metal's p."}, "notes": ["Our DFT code projects the states on free atoms' orbitals, made orthogonal by Löwdin's method, and our own script averages over energy, so counts and shares are approximate.", "A shell's centre is the mean energy of the middle 80% of its filled states, over all its element's atoms, and its marks are the means around their 10% and 90% points. Its count includes its share of the bonds, so a formally empty shell has one too.", "Energies are from the Fermi level, and states are counted down to −17 eV. A shell may have gaps between its marks, so its centre is a mean and needn't be a level. Weight in a distant band can pull a mark far out, and the centre too.", "Densities of states are of both spins, and are converged to about 5%, except beside narrow peaks and in dips. Those at the Fermi level are averaged over about 0.1 eV, so beside a steep edge they take in its tail.", "The rest of the states lies in shells that aren't named, such as most elements' outer s, or in no orbital, as between the atoms. Most metals' empty p shells aren't projected on, so their neighbours' counts and shares take in part of that weight.", "The d shell of Sc is wide enough to take in part of the neighbours' states, so its weight in the filled states and at the Fermi level can be too high.", "These states are calculated without spin–orbit coupling, which would split In 5p.", "The remaining notes are on the crystal's structure and ground state.", "r²SCAN can give a metal moments that are too large, or that the real one lacks, and can choose the wrong order."], "structure": {"cell": {"a": 4.631, "b": 8.293, "c": 14.157}, "sites": [["Sc", "4g", 0, 0.2605, 0], ["Sc", "8l", 0, 0.2453, 0.3314], ["Zr", "2b", 0, 0.5, 0.5], ["In", "2c", 0.5, 0.5, 0], ["In", "4i", 0, 0, 0.1547], ["In", "4j", 0.5, 0, 0.3289]], "relaxed_in": "r²SCAN", "starting_structure": "a calculated one from the Alexandria database"}, "values": {"filled_shells": {"Sc 3d": {"electrons_per_atom": 1.8, "centre_eV": -1.37, "lower_mark_eV": -4.4, "upper_mark_eV": -0.2}, "Zr 4d": {"electrons_per_atom": 3.2, "centre_eV": -1.18, "lower_mark_eV": -3.4, "upper_mark_eV": -0.2}, "In 5s": {"electrons_per_atom": 1.2, "centre_eV": -5.89, "lower_mark_eV": -7.7, "upper_mark_eV": -2.9}, "In 5p": {"electrons_per_atom": 2.5, "centre_eV": -2.33, "lower_mark_eV": -5.5, "upper_mark_eV": -0.7}}, "states_at_the_fermi_level_per_eV_per_atom": 0.76, "mean_states_per_eV_per_atom_in_ranges_from_the_fermi_level": {"−1.5 to 0 eV": 0.75, "−0.3 to 0 eV": 0.72, "0 to 0.3 eV": 0.86, "0 to 1.5 eV": 0.91}, "shares_at_the_fermi_level_percent": {"Sc 3d": 63, "Zr 4d": 18, "In 5p": 12, "In 5s": 1, "the rest": 6}, "states_at_the_fermi_level_per_eV_per_atom_of_its_element": {"Sc 3d": 0.96, "Zr 4d": 1.66, "In 5s": 0.013, "In 5p": 0.23}}, "ground_state": {"method": "r²SCAN", "program": "our DFT code", "energy_above_hull_meV_per_atom": 51, "magnetic_order": "ferromagnetic"}, "notes_on_the_results": {"notes": ["Within 1.5 eV of the Fermi level the density of states, per eV and atom and averaged over about 0.1 eV, is highest (1.07) at the upper end of that range. Within 1.5 eV of the Fermi level it is lowest (0.63) at −1.40 eV."]}, "run_times": {"this_property": ["Our DFT code, r²SCAN single point with density of states, 3 runs (12 atoms, 15×15×15 k-mesh for the density of states, spin-polarised): from 3.0 min (8×8×8 k-mesh) to 7.8 min (12×12×12 k-mesh) on 16 vCPUs (AMD EPYC), summing to 15 min.", "Our DFT code, r²SCAN single point with density of states (12 atoms, 12×12×12 k-mesh, 15×15×15 k-mesh for the density of states, spin-polarised): 15 min on 32 vCPUs (Intel Xeon).", "Together these used 12 vCPU-hours."]}}